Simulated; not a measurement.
{"formula": "NaSi", "space_group": "C2/c", "property": "point defect", "of": {"defect": "Al on Si's site", "site": ["Si", "8f", 0.0951, 0.4557, 0.8583]}, "method": {"name": "HSE06 supercell at one k-point, with the atoms held where r²SCAN left them after a search in PBEsol, and corrected for its size", "program": "VASP 6.6.1, with our DFT code for the band gap and the permittivities, and pydefect 0.10.1 for the correction", "known_error": "Only two deep acceptors' levels were checked, which were 0.06 and 0.13 eV deeper than measured; it binds localised holes less deeply than our study in r²SCAN, by up to 2 eV in the widest gaps."}, "notes": ["Only the nearest neighbours are listed, so longer bonds may be left out.", "The remaining notes are on the crystal's structure and ground state.", "The gap in r²SCAN is typically 20 to 30% too narrow, by our tests."], "caution": "Some of these results are doubtful; see the notes after them.", "structure": {"cell": {"a": 12.096, "b": 6.43, "c": 11.062, "beta": 118.26}, "sites": [["Na", "8f", 0.1348, 0.0907, 0.4563], ["Na", "8f", 0.1455, 0.3358, 0.1439], ["Si", "8f", 0.0644, 0.1973, 0.6912], ["Si", "8f", 0.0951, 0.4557, 0.8583]], "relaxed_in": "r²SCAN", "starting_structure": "a measured one from the Crystallography Open Database"}, "values": {"host_band_gap_eV": 1.68, "stable_charges": [1, 0, -1], "further_charges_may_be_stable": true, "transition_levels": [{"charges": "+1/0", "above_valence_band_eV": 0.24, "below_conduction_band_eV": 1.44}, {"charges": "0/-1", "above_valence_band_eV": 0.64, "below_conduction_band_eV": 1.04}]}, "ground_state": {"method": "r²SCAN", "program": "our DFT code", "energy_above_hull_meV_per_atom": 0, "magnetic_order": "none"}, "notes_on_the_results": {"notes": ["Charges from +3 to −1 were calculated, in a supercell of 48 atoms whose images lie 11.1 Å apart. There, at one mean-value k-point, away from Γ, VASP relaxed 17 defect structures with PBEsol, and then, with r²SCAN, the best at each charge that the defect held. A relaxation stops, often at its first step in the second functional, once it is predicted to gain under 4 meV more in the first or 8 meV in the second, and that gain is counted. One that runs out of steps may have up to 50 meV left. The size correction (after Kumagai and Oba) uses a static permittivity of 12.3 to 16.2 by axis. Of two sites it is on the one that is lowest at a charge of −1, by 0.02 eV in PBEsol. Its other charges were started only there, and on another site its levels may differ.", "VASP then ran HSE06 on five of the defect's structures and on the perfect cell, with the atoms held. Those are the states that were stable in r²SCAN or might become so, and the hybrid hasn't tested any other charge. The valence-band top is the perfect cell's highest level, moved by r²SCAN's step from its k-point to the true top, and the gap of 1.7 eV is HSE06's by our DFT code.", "A charge of +2 isn't counted, since in r²SCAN the last carrier at +2 lies on the host, and is repelled by the defect.", "As the Fermi level rises through the gap, the defect's charge seems to go from +2 to +1, then 0, then −1. (+2/+1) isn't settled, and came out 0.08 eV above the valence-band top and 1.60 eV below the conduction-band bottom. (+1/0) lies 0.24 eV above the valence-band top and 1.44 eV below the conduction-band bottom. (0/−1) lies 0.64 eV above the valence-band top and 1.04 eV below the conduction-band bottom.", "Counting from the valence-band top, the study from r²SCAN's energies, in the same gap, has (+2/+1) at 0.06 eV; (+1/0) unsettled at 0.07 eV; (0/−1) at 0.73 eV. That study's energy at a charge of 0 isn't plain r²SCAN's, whose self-interaction tends to spread a carrier. The trapped hole's energy is taken from its orbital, as calculated in the same structure without that carrier. Not all of that study's levels are settled.", "At a charge of −1, it has 3 Si at 2.49 to 2.56 Å and 1 Na at 3.01 Å, where Si had 3 Si at 2.38 to 2.41 Å and 1 Na at 3.02 Å. At a charge of 0, with one unpaired electron and 61% of the atoms' spin on two Si and one Al, it has 3 Si at 2.47 to 2.74 Å, where Si had 3 Si at 2.38 to 2.41 Å, and lies 0.3 Å off the site. At a charge of +1, it has 2 Si at 2.46 to 2.49 Å and 1 Na at 2.97 Å, where Si had 3 Si at 2.38 to 2.41 Å and 1 Na at 3.02 Å (of which 1 Si is now 3.35 Å away), and lies 0.9 Å off the site. At a charge of +2, with one unpaired electron and 73% of the atoms' spin on two Si, it has 4 Si at 2.55 to 2.75 Å and 3 Na at 3.01 to 3.06 Å, where Si had 3 Si at 2.38 to 2.41 Å and 2 Na at 3.02 to 3.05 Å (of which 1 Si is now 4.01 Å away), and lies 1.7 Å off the site, and one Si atom has moved 0.9 Å towards the defect's site.", "With self-interaction taken out, the study in r²SCAN traps a hole 0.73 eV from the valence-band top, at a charge of 0. Methods can differ by half an eV or more on such a carrier, even on one structure.", "That near the valence-band top, and at so high a charge, (+2/+1) may not lie in the gap at all, given the error of the correction for the cell's size."]}, "run_times": {"this_property": ["Our DFT code, r²SCAN single point (16 atoms, 24 k-points): 5 s on 4 vCPUs (AMD EPYC).", "Our DFT code, HSE06 single point with band energies (16 atoms, 60 k-points, bands at 4 k-points): 2.6 min on 32 vCPUs (Intel Xeon).", "Our DFT code, r²SCAN single point with band energies (16 atoms, 60 k-points, bands at 4 k-points): 8 s on 4 vCPUs (AMD EPYC 9R45).", "Our DFT code, r²SCAN DFPT Γ-point phonons, permittivity and Born charges with their ground state (16 atoms, 48 k-points, further k-points of its own for the field's response): 78 s on 16 vCPUs (AMD EPYC).", "pydefect, finite-size charge corrections, 33 runs: 2 to 3 s each on 4 vCPUs, summing to 83 s.", "Its runs, timed or not, include those on the perfect crystal, and the semilocal search for the defect's structures."]}}